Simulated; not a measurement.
{"material": "Si₀.₇₅Ge₀.₂₅/Si₀.₉₃₇₅Ge₀.₀₆₂₅ on Si₀.₇₅Ge₀.₂₅(110)", "family": "junctions of silicon, germanium and tin", "design": {"substrate": "Si0.75Ge0.25", "face": "110", "first": "Si0.75Ge0.25", "second": "Si0.9375Ge0.0625"}, "junction": "Si₀.₇₅Ge₀.₂₅/Si₀.₉₃₇₅Ge₀.₀₆₂₅ on Si₀.₇₅Ge₀.₂₅(110)", "substrate": "Si0.75Ge0.25", "face": "110", "method": "VASP. Each layer is strained to the substrate's lattice and relaxed in r²SCAN+rVV10. Its band edges are HSE06's, plus the shift that spin–orbit coupling gives the valence edge in r²SCAN. A superlattice of the two, relaxed in r²SCAN, lines them up. An alloy's conduction edge is the centre of its lowest unfolded valley. Its valence edge comes from the centre of its cell's three top levels, split again by the standard three-band formula, with its parents' calculated splitting under this strain and the cell's own strength of spin–orbit coupling.", "check_against_measurements": {"summary": "Against 19 measured junctions on (001), the barrier for holes missed by 0.10 eV on average, which passed narrowly. Most were measured by only one laboratory each, 17 have pure silicon as one side, and only three differ in tin, by up to 10%. The four barriers for electrons all join silicon to alloys with at most 35% germanium, so those in germanium-rich or tin alloys are unchecked, as are junctions of germanium with its tin alloys, the (110) face and the gaps.", "properties": {"barrier for holes": {"bar": "met", "least_change_taken_as_resolved": "0.2 eV"}, "barrier for electrons": {"bar": "missed, with only four measured junctions against the six needed, though those were 0.05 eV off on average", "least_change_taken_as_resolved": "0.2 eV"}}}, "limits": "The atoms are at rest and the interfaces abrupt. Each layer is taken as coherent and uniform, whether or not it could be grown so. This method's gaps are mostly too small, by up to about 0.3 eV in cubic III–V compounds, 0.5 in cubic II–VI ones and 0.9 in ZnO, so it can close a narrow gap that is really open. Against the centre of the top levels in cells of 256 atoms, in r²SCAN without spin–orbit coupling, an alloy's valence edge was mostly within 0.04 eV, but up to 0.12 too low in alloys of very unlike anions, whose highest, partly localised level lay up to 0.18 above it. The small cell also mixes the valleys, so the conduction edge can lie 0.3 eV above the cell's lowest level, and is then uncertain by about 0.1.", "definition": "A barrier is the step in energy that a carrier meets in passing from the first layer into the second, as the mean of the superlattice's two interfaces. For electrons it is the second layer's conduction edge less the first's, and for holes the first layer's valence edge less the second's.", "barriers_eV": {"HSE06": {"electrons": -0.1, "holes": 0.088}, "HSE06 with spin–orbit coupling": {"electrons": -0.1, "holes": 0.12}}, "alignment_as_calculated": "of type II, with electrons in the second layer and holes in the first, whose edges lie 0.94 eV apart, though its smaller barrier is near enough to zero for the method's error to change the type", "first_layer": {"material": "Si0.75Ge0.25", "cell": "one special quasirandom structure of 32 atoms", "unstrained_a_by_Vegards_law_A": 5.486, "mean_strain_in_plane_percent": 0.0, "strain_along_growth_axis_percent": -0.17, "mean_tensile_stress_in_plane_GPa": 0.2, "mean_bond_lengths_A": {"Ge–Ge": 2.43, "Si–Ge": 2.39, "Si–Si": 2.358}, "band_gap_eV": {"HSE06": 1.074, "HSE06 with spin–orbit coupling": 1.035}, "HSE06_valleys_above_conduction_edge_eV": {"Δ": [0.01, 0.01, 0.0], "X": [0.1, 0.13, 0.08], "L": [0.75, 0.77, 0.78, 0.79], "Γ": [2.07]}, "splitting_of_top_two_valence_bands_from_its_parents_under_this_strain_eV": 0.0, "small_cells_own_highest_level_above_the_valence_edge_eV": 0.007, "structure_before_relaxing": {"cell_A": [[7.758, 0.0, 0.0], [0.0, 10.972, 0.0], [0.0, 0.0, 7.758]], "symbols": ["Si", "Si", "Si", "Ge", "Si", "Si", "Si", "Si", "Ge", "Si", "Si", "Si", "Ge", "Si", "Si", "Si", "Si", "Si", "Si", "Si", "Si", "Ge", "Ge", "Si", "Ge", "Si", "Ge", "Si", "Si", "Ge", "Si", "Si"], "positions_A": [[0.0, 0.0, 0.97], [0.0, 1.372, 2.909], [1.94, 2.743, 2.909], [1.94, 4.114, 0.97], [0.0, 0.0, 4.849], [0.0, 1.372, 6.789], [1.94, 2.743, 6.789], [1.94, 4.114, 4.849], [0.0, 5.486, 0.97], [0.0, 6.858, 2.909], [1.94, 8.229, 2.909], [1.94, 9.6, 0.97], [0.0, 5.486, 4.849], [0.0, 6.858, 6.789], [1.94, 8.229, 6.789], [1.94, 9.6, 4.849], [3.879, 0.0, 0.97], [3.879, 1.372, 2.909], [5.819, 2.743, 2.909], [5.819, 4.114, 0.97], [3.879, 0.0, 4.849], [3.879, 1.372, 6.789], [5.819, 2.743, 6.789], [5.819, 4.114, 4.849], [3.879, 5.486, 0.97], [3.879, 6.858, 2.909], [5.819, 8.229, 2.909], [5.819, 9.6, 0.97], [3.879, 5.486, 4.849], [3.879, 6.858, 6.789], [5.819, 8.229, 6.789], [5.819, 9.6, 4.849]]}, "structure_after_relaxing": {"cell_A": [[7.758, 0.0, 0.0], [0.0, 10.972, 0.0], [0.0, 0.0, 7.745]], "symbols": ["Si", "Si", "Si", "Ge", "Si", "Si", "Si", "Si", "Ge", "Si", "Si", "Si", "Ge", "Si", "Si", "Si", "Si", "Si", "Si", "Si", "Si", "Ge", "Ge", "Si", "Ge", "Si", "Ge", "Si", "Si", "Ge", "Si", "Si"], "positions_A": [[0.008, 0.005, 0.972], [-0.003, 1.362, 2.912], [1.939, 2.7, 2.932], [1.931, 4.067, 0.971], [0.004, -0.0, 4.837], [0.023, 1.349, 6.769], [1.919, 2.726, 6.748], [1.955, 4.09, 4.836], [-0.018, 5.514, 0.972], [0.024, 6.888, 2.909], [1.939, 8.237, 2.909], [1.937, 9.601, 0.978], [0.006, 5.492, 4.837], [-0.003, 6.904, 6.773], [1.92, 8.263, 6.774], [1.933, 9.606, 4.831], [3.873, -0.021, 0.992], [3.883, 1.355, 2.908], [5.82, 2.723, 2.909], [5.826, 4.097, 0.999], [3.877, -0.026, 4.817], [3.854, 1.341, 6.773], [5.84, 2.75, 6.773], [5.802, 4.117, 4.809], [3.896, 5.484, 0.994], [3.855, 6.866, 2.932], [5.819, 8.243, 2.913], [5.823, 9.627, 0.952], [3.872, 5.464, 4.817], [3.882, 6.883, 6.748], [5.839, 8.27, 6.771], [5.826, 9.631, 4.858]]}}, "second_layer": {"material": "Si0.9375Ge0.0625", "cell": "one special quasirandom structure of 32 atoms", "unstrained_a_by_Vegards_law_A": 5.445, "mean_strain_in_plane_percent": 0.75, "strain_along_growth_axis_percent": -0.37, "mean_tensile_stress_in_plane_GPa": 1.7, "mean_bond_lengths_A": {"Si–Ge": 2.395, "Si–Si": 2.363}, "band_gap_eV": {"HSE06": 1.063, "HSE06 with spin–orbit coupling": 1.055}, "HSE06_valleys_above_conduction_edge_eV": {"Δ": [0.0, 0.0, 0.04], "X": [0.13, 0.12, 0.11], "L": [0.89, 0.89, 1.02, 1.02], "Γ": [2.08]}, "splitting_of_top_two_valence_bands_from_its_parents_under_this_strain_eV": 0.08, "small_cells_own_highest_level_above_the_valence_edge_eV": 0.004, "structure_before_relaxing": {"cell_A": [[7.758, 0.0, 0.0], [0.0, 10.972, 0.0], [0.0, 0.0, 7.666]], "symbols": ["Si", "Si", "Si", "Si", "Si", "Si", "Si", "Si", "Si", "Si", "Si", "Si", "Si", "Ge", "Si", "Si", "Si", "Si", "Si", "Si", "Si", "Si", "Si", "Si", "Si", "Si", "Si", "Si", "Si", "Si", "Si", "Ge"], "positions_A": [[0.0, 0.0, 0.958], [0.0, 1.372, 2.875], [1.94, 2.743, 2.875], [1.94, 4.114, 0.958], [0.0, 0.0, 4.791], [0.0, 1.372, 6.708], [1.94, 2.743, 6.708], [1.94, 4.114, 4.791], [0.0, 5.486, 0.958], [0.0, 6.858, 2.875], [1.94, 8.229, 2.875], [1.94, 9.6, 0.958], [0.0, 5.486, 4.791], [0.0, 6.858, 6.708], [1.94, 8.229, 6.708], [1.94, 9.6, 4.791], [3.879, 0.0, 0.958], [3.879, 1.372, 2.875], [5.819, 2.743, 2.875], [5.819, 4.114, 0.958], [3.879, 0.0, 4.791], [3.879, 1.372, 6.708], [5.819, 2.743, 6.708], [5.819, 4.114, 4.791], [3.879, 5.486, 0.958], [3.879, 6.858, 2.875], [5.819, 8.229, 2.875], [5.819, 9.6, 0.958], [3.879, 5.486, 4.791], [3.879, 6.858, 6.708], [5.819, 8.229, 6.708], [5.819, 9.6, 4.791]]}, "structure_after_relaxing": {"cell_A": [[7.758, 0.0, 0.0], [0.0, 10.972, 0.0], [0.0, 0.0, 7.672]], "symbols": ["Si", "Si", "Si", "Si", "Si", "Si", "Si", "Si", "Si", "Si", "Si", "Si", "Si", "Ge", "Si", "Si", "Si", "Si", "Si", "Si", "Si", "Si", "Si", "Si", "Si", "Si", "Si", "Si", "Si", "Si", "Si", "Ge"], "positions_A": [[0.0, -0.006, 0.959], [0.004, 1.379, 2.874], [1.944, 2.74, 2.872], [1.942, 4.115, 0.962], [0.024, 0.015, 4.795], [0.004, 1.379, 6.717], [1.939, 2.745, 6.718], [1.942, 4.114, 4.792], [0.004, 5.459, 0.982], [0.003, 6.855, 2.874], [1.94, 8.224, 2.877], [1.943, 9.608, 0.962], [-0.0, 5.464, 4.773], [0.003, 6.858, 6.717], [1.963, 8.245, 6.714], [1.943, 9.609, 4.792], [3.879, -0.001, 0.963], [3.875, 1.38, 2.873], [5.815, 2.733, 2.878], [5.816, 4.113, 0.963], [3.855, 0.021, 4.791], [3.875, 1.38, 6.717], [5.819, 2.739, 6.713], [5.816, 4.114, 4.792], [3.875, 5.479, 0.96], [3.877, 6.857, 2.874], [5.819, 8.206, 2.854], [5.815, 9.606, 0.962], [3.88, 5.483, 4.795], [3.876, 6.858, 6.716], [5.795, 8.226, 6.735], [5.815, 9.612, 4.791]]}}, "superlattice_before_relaxing": {"cell_A": [[7.758, 0.0, 0.0], [0.0, 10.972, 0.0], [0.0, 0.0, 30.835]], "symbols": ["Si", "Si", "Si", "Ge", "Si", "Si", "Si", "Si", "Ge", "Si", "Si", "Si", "Ge", "Si", "Si", "Si", "Si", "Si", "Si", "Si", "Si", "Ge", "Ge", "Si", "Ge", "Si", "Ge", "Si", "Si", "Ge", "Si", "Si", "Si", "Si", "Si", "Ge", "Si", "Si", "Si", "Si", "Ge", "Si", "Si", "Si", "Ge", "Si", "Si", "Si", "Si", "Si", "Si", "Si", "Si", "Ge", "Ge", "Si", "Ge", "Si", "Ge", "Si", "Si", "Ge", "Si", "Si", "Si", "Si", "Si", "Si", "Si", "Si", "Si", "Si", "Si", "Si", "Si", "Si", "Si", "Ge", "Si", "Si", "Si", "Si", "Si", "Si", "Si", "Si", "Si", "Si", "Si", "Si", "Si", "Si", "Si", "Si", "Si", "Ge", "Si", "Si", "Si", "Si", "Si", "Si", "Si", "Si", "Si", "Si", "Si", "Si", "Si", "Ge", "Si", "Si", "Si", "Si", "Si", "Si", "Si", "Si", "Si", "Si", "Si", "Si", "Si", "Si", "Si", "Si", "Si", "Ge"], "positions_A": [[0.008, 0.005, 0.972], [7.756, 1.362, 2.912], [1.939, 2.7, 2.932], [1.931, 4.067, 0.971], [0.004, 10.972, 4.837], [0.023, 1.349, 6.769], [1.919, 2.726, 6.748], [1.955, 4.09, 4.836], [7.74, 5.514, 0.972], [0.024, 6.888, 2.909], [1.939, 8.237, 2.909], [1.937, 9.601, 0.978], [0.006, 5.492, 4.837], [7.755, 6.904, 6.773], [1.92, 8.263, 6.774], [1.933, 9.606, 4.831], [3.873, 10.951, 0.992], [3.883, 1.355, 2.908], [5.82, 2.723, 2.909], [5.826, 4.097, 0.999], [3.877, 10.946, 4.817], [3.854, 1.341, 6.773], [5.84, 2.75, 6.773], [5.802, 4.117, 4.809], [3.896, 5.484, 0.994], [3.855, 6.866, 2.932], [5.819, 8.243, 2.913], [5.823, 9.627, 0.952], [3.872, 5.464, 4.817], [3.882, 6.883, 6.748], [5.839, 8.27, 6.771], [5.826, 9.631, 4.858], [0.008, 0.005, 8.717], [7.756, 1.362, 10.657], [1.939, 2.7, 10.677], [1.931, 4.067, 8.716], [0.004, 10.972, 12.582], [0.023, 1.349, 14.514], [1.919, 2.726, 14.493], [1.955, 4.09, 12.581], [7.74, 5.514, 8.717], [0.024, 6.888, 10.654], [1.939, 8.237, 10.654], [1.937, 9.601, 8.724], [0.006, 5.492, 12.582], [7.755, 6.904, 14.518], [1.92, 8.263, 14.52], [1.933, 9.606, 12.577], [3.873, 10.951, 8.737], [3.883, 1.355, 10.653], [5.82, 2.723, 10.654], [5.826, 4.097, 8.745], [3.877, 10.946, 12.563], [3.854, 1.341, 14.519], [5.84, 2.75, 14.518], [5.802, 4.117, 12.554], [3.896, 5.484, 8.739], [3.855, 6.866, 10.678], [5.819, 8.243, 10.658], [5.823, 9.627, 8.698], [3.872, 5.464, 12.562], [3.882, 6.883, 14.493], [5.839, 8.27, 14.516], [5.826, 9.631, 12.604], [0.0, 10.966, 16.449], [0.004, 1.379, 18.364], [1.944, 2.74, 18.363], [1.942, 4.115, 16.453], [0.024, 0.015, 20.286], [0.004, 1.379, 22.207], [1.939, 2.745, 22.208], [1.942, 4.114, 20.282], [0.004, 5.459, 16.473], [0.003, 6.855, 18.365], [1.94, 8.224, 18.367], [1.943, 9.608, 16.453], [7.758, 5.464, 20.263], [0.003, 6.858, 22.207], [1.963, 8.245, 22.204], [1.943, 9.609, 20.282], [3.879, 10.971, 16.454], [3.875, 1.38, 18.364], [5.815, 2.733, 18.368], [5.816, 4.113, 16.453], [3.855, 0.021, 20.281], [3.875, 1.38, 22.207], [5.819, 2.739, 22.203], [5.816, 4.114, 20.282], [3.875, 5.479, 16.45], [3.877, 6.857, 18.364], [5.819, 8.206, 18.345], [5.815, 9.606, 16.453], [3.88, 5.483, 20.285], [3.876, 6.858, 22.207], [5.795, 8.226, 22.225], [5.815, 9.612, 20.281], [0.0, 10.966, 24.121], [0.004, 1.379, 26.036], [1.944, 2.74, 26.035], [1.942, 4.115, 24.125], [0.024, 0.015, 27.958], [0.004, 1.379, 29.879], [1.939, 2.745, 29.88], [1.942, 4.114, 27.954], [0.004, 5.459, 24.145], [0.003, 6.855, 26.037], [1.94, 8.224, 26.039], [1.943, 9.608, 24.125], [7.758, 5.464, 27.935], [0.003, 6.858, 29.879], [1.963, 8.245, 29.876], [1.943, 9.609, 27.954], [3.879, 10.971, 24.126], [3.875, 1.38, 26.036], [5.815, 2.733, 26.04], [5.816, 4.113, 24.125], [3.855, 0.021, 27.953], [3.875, 1.38, 29.879], [5.819, 2.739, 29.875], [5.816, 4.114, 27.954], [3.875, 5.479, 24.122], [3.877, 6.857, 26.036], [5.819, 8.206, 26.017], [5.815, 9.606, 24.125], [3.88, 5.483, 27.957], [3.876, 6.858, 29.879], [5.795, 8.226, 29.897], [5.815, 9.612, 27.953]]}, "superlattice_after_relaxing": {"cell_A": [[7.758, 0.0, 0.0], [0.0, 10.972, 0.0], [0.0, 0.0, 30.835]], "symbols": ["Si", "Si", "Si", "Ge", "Si", "Si", "Si", "Si", "Ge", "Si", "Si", "Si", "Ge", "Si", "Si", "Si", "Si", "Si", "Si", "Si", "Si", "Ge", "Ge", "Si", "Ge", "Si", "Ge", "Si", "Si", "Ge", "Si", "Si", "Si", "Si", "Si", "Ge", "Si", "Si", "Si", "Si", "Ge", "Si", "Si", "Si", "Ge", "Si", "Si", "Si", "Si", "Si", "Si", "Si", "Si", "Ge", "Ge", "Si", "Ge", "Si", "Ge", "Si", "Si", "Ge", "Si", "Si", "Si", "Si", "Si", "Si", "Si", "Si", "Si", "Si", "Si", "Si", "Si", "Si", "Si", "Ge", "Si", "Si", "Si", "Si", "Si", "Si", "Si", "Si", "Si", "Si", "Si", "Si", "Si", "Si", "Si", "Si", "Si", "Ge", "Si", "Si", "Si", "Si", "Si", "Si", "Si", "Si", "Si", "Si", "Si", "Si", "Si", "Ge", "Si", "Si", "Si", "Si", "Si", "Si", "Si", "Si", "Si", "Si", "Si", "Si", "Si", "Si", "Si", "Si", "Si", "Ge"], "positions_A": [[0.004, 0.002, 0.971], [7.754, 1.357, 2.913], [1.944, 2.691, 2.943], [1.946, 4.053, 0.982], [0.004, 10.969, 4.839], [0.024, 1.345, 6.771], [1.918, 2.725, 6.753], [1.955, 4.088, 4.84], [7.738, 5.467, 0.997], [0.022, 6.885, 2.905], [1.942, 8.238, 2.901], [1.947, 9.613, 0.976], [0.007, 5.495, 4.84], [7.756, 6.901, 6.78], [1.919, 8.26, 6.777], [1.931, 9.597, 4.832], [3.875, 10.986, 0.967], [3.884, 1.348, 2.914], [5.815, 2.717, 2.909], [5.812, 4.064, 0.978], [3.876, 10.935, 4.818], [3.853, 1.336, 6.772], [5.841, 2.748, 6.77], [5.803, 4.117, 4.805], [3.9, 5.494, 0.969], [3.857, 6.862, 2.925], [5.816, 8.245, 2.915], [5.811, 9.633, 0.957], [3.871, 5.463, 4.813], [3.883, 6.88, 6.749], [5.84, 8.267, 6.777], [5.828, 9.626, 4.865], [0.008, 0.003, 8.718], [7.755, 1.354, 10.66], [1.939, 2.691, 10.686], [1.932, 4.062, 8.726], [0.006, 10.974, 12.592], [0.026, 1.36, 14.52], [1.919, 2.755, 14.528], [1.956, 4.083, 12.588], [7.739, 5.512, 8.727], [0.024, 6.889, 10.665], [1.939, 8.239, 10.656], [1.936, 9.598, 8.724], [0.007, 5.486, 12.59], [7.758, 6.881, 14.543], [1.919, 8.25, 14.519], [1.932, 9.601, 12.582], [3.873, 10.948, 8.738], [3.883, 1.347, 10.657], [5.819, 2.715, 10.654], [5.826, 4.092, 8.746], [3.874, 10.947, 12.574], [3.85, 1.349, 14.53], [5.839, 2.759, 14.52], [5.8, 4.113, 12.549], [3.898, 5.483, 8.746], [3.854, 6.868, 10.687], [5.819, 8.247, 10.666], [5.823, 9.625, 8.702], [3.87, 5.461, 12.568], [3.879, 6.858, 14.521], [5.839, 8.25, 14.523], [5.826, 9.629, 12.619], [0.004, 10.971, 16.45], [0.005, 1.384, 18.362], [1.939, 2.746, 18.354], [1.93, 4.125, 16.443], [0.025, 0.021, 20.283], [0.004, 1.382, 22.206], [1.939, 2.746, 22.202], [1.944, 4.114, 20.277], [0.005, 5.501, 16.451], [0.005, 6.86, 18.368], [1.937, 8.225, 18.374], [1.933, 9.597, 16.456], [7.758, 5.459, 20.257], [0.003, 6.861, 22.198], [1.964, 8.251, 22.201], [1.945, 9.618, 20.281], [3.876, 10.938, 16.479], [3.874, 1.386, 18.358], [5.82, 2.738, 18.368], [5.826, 4.143, 16.476], [3.854, 0.032, 20.281], [3.875, 1.384, 22.209], [5.819, 2.74, 22.206], [5.814, 4.112, 20.285], [3.873, 5.469, 16.473], [3.874, 6.86, 18.371], [5.821, 8.204, 18.341], [5.826, 9.603, 16.448], [3.88, 5.484, 20.287], [3.876, 6.861, 22.205], [5.794, 8.231, 22.22], [5.813, 9.618, 20.274], [0.001, 10.971, 24.121], [0.005, 1.386, 26.034], [1.943, 2.747, 26.028], [1.943, 4.118, 24.116], [0.023, 0.015, 27.949], [0.002, 1.368, 29.875], [1.939, 2.715, 29.844], [1.943, 4.119, 27.948], [0.004, 5.461, 24.135], [0.004, 6.855, 26.026], [1.94, 8.224, 26.037], [1.943, 9.612, 24.125], [7.757, 5.467, 27.926], [0.0, 6.883, 29.852], [1.965, 8.26, 29.877], [1.944, 9.614, 27.949], [3.879, 10.976, 24.125], [3.875, 1.388, 26.032], [5.816, 2.74, 26.04], [5.816, 4.116, 24.124], [3.857, 0.021, 27.942], [3.877, 1.372, 29.868], [5.82, 2.729, 29.872], [5.816, 4.116, 27.958], [3.876, 5.48, 24.116], [3.876, 6.855, 26.028], [5.818, 8.202, 26.008], [5.815, 9.611, 24.121], [3.881, 5.487, 27.951], [3.879, 6.882, 29.853], [5.794, 8.248, 29.892], [5.815, 9.615, 27.938]]}, "run_times": ["r²SCAN+rVV10 relaxation of a strained layer in VASP, 2 runs (32 atoms): 614 to 1,126 s each on 16 vCPUs (AMD EPYC).", "r²SCAN and HSE06 levels of a strained layer in VASP, 2 runs (32 atoms): 628 to 722 s each on 16 vCPUs (AMD EPYC).", "r²SCAN levels of a strained layer, without and with spin–orbit coupling, in VASP, 2 runs (32 atoms): 457 to 534 s each on 16 vCPUs (AMD EPYC, Intel Xeon).", "r²SCAN relaxation of the superlattice in VASP (128 atoms): 1,377 s on 60 vCPUs (AMD EPYC)."]}